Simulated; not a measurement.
{"formula": "Pd3Pb2Te2", "space_group": "Pmmn", "property": "Seebeck coefficient against doping and temperature", "of": {"carriers": "holes"}, "method": {"name": "Boltzmann equation at a constant relaxation time, on HSE06's bands with spin–orbit coupling, as our own script fitted them to its levels and r²SCAN's", "program": "The DFT code and BoltzTraP2 26.3.1", "known_error": "In our tests on five undoped semimetals at 300 K, it had the wrong sign in two, and missed the measured coefficients by 8 to 79 μV/K, while it gave another, Fe₂VAl, a false gap of about 1 eV. In later tests with the DFT code on ScAs and WSi₂, whose bands overlap by over 1 eV, it had the right signs, and missed their small coefficients by up to 7 μV/K. Our only test on a doped crystal whose bands overlap by over 0.1 eV in r²SCAN was Cu₃SbSe₄, which is really a semiconductor, and there it missed measured coefficients by up to 370 μV/K."}, "notes": ["Each mass is that of one parabolic band with as many holes and the same conductivity or Seebeck coefficient. Those are of the holes alone, and count the undoped crystal's own among them.", "The values without an axis are for grains of all orientations side by side.", "While one sign of carrier conducts, the coefficient depends on how the relaxation time changes with energy, and not on its length. The second set of values has scattering in proportion to the density of states, which in doped crystals missed measurements by more, nearly always falling short, and sometimes had the wrong sign. Among undoped semimetals it had the measured sign in CoSi, NbP, NbAs, TaAs and ScAs, but on r²SCAN's bands not in Fe₂VAl.", "Doping only moves the Fermi level in the static crystal's bands, which is crude at 10²¹ per cm³. Phonon drag and polarons are left out, and whether the crystal can be so doped or so heated isn't calculated."], "caution": "Some of these results are doubtful; see the notes after them.", "structure": {"origin_choice": 2, "cell": {"a": 5.99, "b": 8.66, "c": 6.608}, "sites": [["Pd", "2a", 0.25, 0.25, 0.1943], ["Pd", "4c", 0, 0, 0], ["Pb", "2a", 0.25, 0.25, 0.7539], ["Pb", "2b", 0.25, 0.75, 0.8055], ["Te", "4e", 0.25, 0.5385, 0.3213]], "relaxed_in": "r²SCAN", "starting_structure": "a measured one from the Crystallography Open Database"}, "values": {"seebeck_coefficient_microvolt_per_K": null}, "ground_state": {"method": "r²SCAN", "program": "dft", "energy_above_hull_meV_per_atom": 3, "magnetic_order": "none"}, "notes_on_the_results": {"notes": ["The interpolation misses further points by about 16 meV, which is more than our check allows. So the figures are only a guide, and aren't counted as this crystal's values.", "The bands are r²SCAN's, corrected by a fit to HSE06's own levels at 50 k-points. Near the edges the fit misses a point that is left out of it by about 5 meV, on average.", "The bands have an overlap of 1.28 eV, against an overlap of 1.19 eV in r²SCAN with spin–orbit coupling. A narrow gap or an overlap can change much with the method, and these results with it. HSE06 was made self-consistent on a thin k-mesh, which can widen a narrow gap by about 0.05 eV.", "Within 0.3 eV of their top, the valence bands have maxima at a point near k = (0.3, 0, 0.37) (4 valleys). Here k is in the reciprocal axes of the conventional cell. Valleys with a barrier of under 15 meV between them count as one.", "BoltzTraP2 interpolated the bands from 692 k-points that symmetry leaves distinct, and misses further points in and around the overlap by about 16 meV.", "If the real crystal has a gap, even HSE06 may leave it too narrow or closed, since the structure was relaxed without one, which can move the bonds that set it.", "The undoped crystal's own electrons and holes change the coefficient by 10 μV/K or more up to 10²¹ per cm³ at 300 K, up to 10²¹ at 600 K and up to 10²¹ at 900 K, and the second set's often at heavier doping and lower temperature too. Those values, of which some even have their sign reversed, hang on the overlap, and on giving electrons and holes the same relaxation time.", "The undoped values hang on the overlap, and the coefficient above all on the assumption that electrons and holes have the same relaxation time.", "No doping that was calculated gives the coefficient the carriers' own sign, so they have no power factor.", "The remaining notes are on the crystal's structure and ground state.", "Its volume ends 6% larger than in the measured structure from which it began, which is beyond the usual error.", "Learned potentials relaxed some other structures of this formula and put them higher, and DFT didn't calculate them, so one may still be lower."]}, "run_times": {"this_property": ["r²SCAN+SOC single point with band energies, 17 runs (14 atoms, 160 k-points): from 39 s (bands at 8 k-points) to 3.2 min (bands at 64 k-points) on 16 vCPUs (Intel Xeon), summing to 33 min.", "Gaussian-process model of a hybrid's correction to the bands, 4 runs: 1 s each on 4 vCPUs (Intel Xeon), summing to 4 s.", "HSE06+SOC single point with band energies, 7 runs (14 atoms, 18 k-points, bands at 6 k-points, light settings): 73 s to 3.4 min each on 32 vCPUs, summing to 18 min.", "BoltzTraP2, band interpolation and Boltzmann transport (14 atoms, 16 bands, 692 irreducible k-points): 13 s on 4 vCPUs (Intel Xeon).", "BoltzTraP2, band interpolation and search for valleys (14 atoms, 16 bands, 692 irreducible k-points): 10 s on 4 vCPUs (Intel Xeon).", "Together these used 18 vCPU-hours."]}}